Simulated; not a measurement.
{"film": "amorphous Ga₂O₃", "defect": "an oxygen vacancy", "method": "Plane-wave PAW DFT in VASP 6.6.1, with the potentials In_d, Ga_d_GW, Zn, O and H, at 450 eV, in a periodic amorphous cell of about 72 metal atoms, made self-consistent at the one k-point (¼, ¼, ¼). Each run begins with a rough one in PBEsol, which in a charged cell gives a BRMIX warning, as it starts from neutral atoms. Every run is a single point at a structure that r²SCAN relaxed in our DFT code, in a cell that a learned potential had quenched. A defect's structure is a minimum from a search about one site. It needn't be the lowest there, nor its charge the stable one. The cell has one defect for about 100 O, and a uniform background cancels any charge. Its O are matched to the perfect film's by the least movement, which also names any vacant site, and a distance from the defect is from the nearest of that site and its H. r²SCAN and LAK are meta-GGAs, and HSE06 is a screened hybrid. A quadrupole coupling, as NMR sees it, is C_Q = eQV_zz/h, where V_zz is the largest principal value in size of the electric field gradient at the nucleus, with the atoms at rest and no spin. η is that tensor's asymmetry, from 0 to 1, and near 1 the sign of C_Q means little. Q is 2.85783 for ²H, −25.58 for ¹⁷O, 772 for ¹¹⁵In, 107 for ⁷¹Ga and 122 for ⁶⁷Zn, in mb (Pyykkö, Mol. Phys. 116, 1328, 2018), the last good to 8%. The cores are frozen, so their polarisation is left out. The atoms described are any H, any hydroxyl's O, the nearest metal to any H on metal and, where electrons are trapped, the nearby metal or pair of metals whose spheres gain most s electrons in r²SCAN. Beside an H, those must also match the metals that hold the electrons in our DFT code. If that leaves no O or no metal, the most changed one is added, which is that within 4 Å whose 1s level the defect moves most, up or down. In, Ga and Zn count as bonded to O within 2.65, 2.35 and 2.5 Å, and to H within 2.45, 2.2 and 2.25, and H to O within 1.3.", "film's_making": "The film is modelled by 8 cubic, periodic and stoichiometric cells of 180 atoms, with no surface and no hydrogen of their own. A learned potential cooled each from a melt, at 10 K/ps from 1,900 to 700 K, at no pressure. r²SCAN relaxed the cells to zero pressure, though a cube keeps a shear stress of about 1 GPa, and aged them: it put a vacancy (neutral, and +2) or a proton at each O, or a hydride beside each metal atom, relaxed, undid that and relaxed again, and kept any form that was over 0.04 eV lower with no O–O or metal–metal bond. A wider search can still find lower ones. A sputtered or ALD film isn't made so, and its structure may differ.", "known_errors": "Against PySCF's r²SCAN with all electrons in 11 small molecules, the gradients at In, Ga and Zn were on average 10 to 12% too small with the usual potentials, and 2 to 4% with semicore ones, which free the next s and p shells. With either they were about 4% too small at O, and 3% too large at H. In four cells of amorphous InGaZnO₄, semicore potentials raised In's by 10%, Ga's by 9% and Zn's by 4%. No value here is corrected for that. In five defects' cells with the usual potentials, a cutoff of 600 eV or four k-points moved an element's in r²SCAN by under 1% on average. No larger cell was tried, and no second code has repeated a film.", "lab_check": "Against seven measured couplings of Zn, Ga and O in crystalline oxides and hydroxides, r²SCAN's median miss was 20%, which misses our bar of 15%, LAK's 20% and HSE06's 18%. r²SCAN's were 20 to 26% too small at three Ga, 43% at the one Zn, and up to 17% too large at three O. With semicore potentials, which we tried afterwards, its median miss was 18%. We found none at In or H, or in a film.", "series": "Quadrupole couplings: oxygen vacancies in amorphous Ga₂O₃", "cell": {"name": "cell 5, site 112", "atoms_with_no_defect": "Ga72 O108", "side_Å": 12.87, "film's_density_g/cm³": 5.26}, "charge": "+2", "metals_about_the_vacant_site_in_the_perfect_film": "Ga4", "atoms_within_4_Å_of_the_defect_or_described_below,_by_their_numbers_in_this_cell,_xyz_in_Å": "the vacant site: 0.00 0.00 0.00; O 168: 0.35 -0.61 -1.28; O 141: -0.09 -1.23 1.54; Ga 4: 0.25 1.25 -1.65; Ga 56: -0.74 -1.94 -0.30; Ga 38: -1.20 1.57 1.21; Ga 11: 1.30 -0.10 1.97; O 93: -0.70 2.34 -0.41; O 79: -2.49 0.30 0.46; O 157: 0.46 1.55 2.10; O 142: 2.07 1.50 -1.56; O 146: 2.88 0.26 1.08; Ga 10: 1.64 -1.98 -1.75; O 148: 0.75 -3.08 -0.51; O 80: -2.24 0.37 -2.44; O 89: -1.65 -2.23 -1.95; O 77: -2.20 -2.48 0.80; Ga 62: 3.31 0.45 -0.73; Ga 19: -1.50 -2.06 2.45; Ga 29: -3.34 -0.23 -1.15; O 163: 3.27 -1.34 -1.23; O 164: -0.37 2.17 -3.11; Ga 27: -1.42 -1.07 -3.40; O 123: -2.33 1.69 2.62", "nuclei": [{"nucleus": "¹⁷O of atom 168", "is": "the most changed O within 4 Å", "neighbours_(and_how_many_O_each_metal_has)": "Ga at 1.90 Å (4 O), Ga at 1.94 Å (4 O), Ga at 1.98 Å (5 O)", "from_the_defect_Å": 1.47, "in_the_perfect_film": "Ga at 1.82 Å (4 O), Ga at 1.97 Å (6 O), Ga at 1.98 Å (5 O)", "moved_from_there_Å": 1.29, "in_the_perfect_film_in_r²SCAN": {"C_Q_MHz": 5.2, "η": 0.9}, "C_Q_MHz": {"r²SCAN": 5.73, "LAK": 5.52, "HSE06": 5.86}, "η": {"r²SCAN": 0.58, "LAK": 0.58, "HSE06": 0.58}}, {"nucleus": "⁷¹Ga of atom 38", "is": "the most changed metal within 4 Å", "neighbours": "O at 1.82, 1.85, 1.88 and 1.97 Å; nearest metal Ga at 2.82 Å", "from_the_defect_Å": 2.32, "in_the_perfect_film": "O at 1.86, 1.90, 1.95, 1.98 and 2.01 Å; nearest metal Ga at 2.90 Å", "moved_from_there_Å": 0.32, "in_the_perfect_film_in_r²SCAN": {"C_Q_MHz": 17.6, "η": 0.83}, "C_Q_MHz": {"r²SCAN": 40.2, "LAK": 40.4, "HSE06": 41.2}, "η": {"r²SCAN": 0.55, "LAK": 0.55, "HSE06": 0.56}}], "other_atoms_within_4_Å": {"columns": "the atom (and its neighbours), its distance from the defect in Å, C_Q in MHz in the perfect film in r²SCAN, the same here in r²SCAN, LAK and HSE06, and η here in r²SCAN", "rows": ["O 141 (Ga3) 1.97 -4.90 5.48 5.14 5.66 0.67", "Ga 4 (4 O, was 5 O) 2.08 -12.9 -18.6 -18.6 -19.3 0.30", "Ga 56 (5 O) 2.10 8.3 18.7 18.8 19.3 0.31", "Ga 11 (4 O, was 5 O) 2.37 -15.3 -11.2 -11.3 -11.7 0.25", "O 93 (Ga3) 2.48 5.64 6.90 6.57 7.03 0.16", "O 79 (Ga3) 2.55 4.77 5.35 5.12 5.48 0.63", "O 157 (Ga3) 2.65 5.56 6.04 5.73 6.21 0.27", "O 142 (Ga3) 3.00 6.17 5.82 5.40 6.04 0.51", "O 146 (Ga3) 3.09 6.65 6.90 6.52 7.06 0.48", "Ga 10 (4 O) 3.11 10.9 22.1 22.2 23.0 0.29", "O 148 (Ga3) 3.21 6.82 6.74 6.38 6.89 0.26", "O 80 (Ga3) 3.33 4.52 4.39 4.11 4.57 0.56", "O 89 (Ga3) 3.39 4.89 4.87 4.62 5.01 0.52", "O 77 (Ga3) 3.41 5.73 5.70 5.36 5.86 0.59", "Ga 62 (4 O) 3.42 11.4 12.1 12.3 12.7 0.72", "Ga 19 (4 O) 3.53 13.2 16.5 16.4 16.9 0.64", "Ga 29 (4 O) 3.53 -15.3 -16.4 -16.5 -17.1 0.42", "O 163 (Ga3) 3.74 5.99 6.05 5.64 6.22 0.14", "O 164 (Ga3) 3.81 5.01 4.90 4.58 5.05 0.53", "Ga 27 (5 O, was 6 O) 3.84 13.8 -14.1 -14.3 -14.6 0.47", "O 123 (Ga3) 3.90 5.43 5.79 5.47 5.95 0.62"]}, "run_times": ["r²SCAN ground state, with core levels and field gradients, in VASP, 2 runs (179 to 180 atoms): 764 to 892 s each on 16 vCPUs (AMD EPYC).", "LAK ground state, with core levels and field gradients, in VASP (179 atoms): 745 s on 16 vCPUs (AMD EPYC).", "HSE06 ground state, with core levels and field gradients, in VASP (179 atoms): 3,027 s on 16 vCPUs (AMD EPYC)."]}